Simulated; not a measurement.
{"formula": "BaReH9", "space_group": "Cmcm", "property": "lattice thermal conductivity", "of": {"temperature_K": 300}, "method": {"name": "the phonons' Boltzmann equation with three-phonon, four-phonon and isotope scattering, and wave-like tunnelling between branches, on forces from r²SCAN", "program": "The DFT code, phono3py 4.13 and FourPhonon 1.3, with our own scripts for the force constants", "known_error": "In our tests near 300 K, some in PBEsol, crystals that were too anharmonic for this method or had imaginary modes came out at 0.3 to 4 times the measured value."}, "notes": ["The crystal is taken as perfectly ordered, and any mixing of its elements on one kind of site, as in a solid solution, would usually lower the conductivity, and greatly if their masses differ widely.", "Wavevectors q are in the reciprocal axes of the conventional cell.", "The values leave out spin–orbit coupling.", "The remaining notes are on the crystal's structure and ground state.", "The gap in r²SCAN is typically 20 to 30% too narrow, by our tests.", "With spin–orbit coupling a gap in r²SCAN is usually too narrow, so it needn't be nearer the real one than the gap without."], "caution": "Some of these results are doubtful; see the notes after them.", "structure": {"cell": {"a": 5.287, "b": 9.145, "c": 9.363}, "sites": [["Ba", "4a", 0, 0, 0], ["Re", "4c", 0, 0.3334, 0.25], ["H", "4c", 0, 0.1527, 0.25], ["H", "8f", 0, 0.4234, 0.0946], ["H", "8g", 0.225, 0.4652, 0.25], ["H", "16h", 0.2281, 0.2656, 0.1411]], "relaxed_in": "r²SCAN", "starting_structure": "a calculated one from the Open Quantum Materials Database"}, "values": {"conductivity_W_per_m_K": null}, "ground_state": {"method": "r²SCAN", "program": "dft", "energy_above_hull_meV_per_atom": 0, "magnetic_order": "none"}, "notes_on_the_results": {"notes": ["The conductivity isn't settled, since the calculation gives its phonons a mean width of 16.7% of their frequencies, counting none as over 100%, which is too wide for the method, whose limit is 8%. That width may be the method's error, since the crystal has stiff bonds, with phonons up to 2134 cm⁻¹, and where such bonds swing, as in a molecular ion, this method can overstate four-phonon scattering. Without four-phonon scattering, whose calculated rates are unsure once they are so high, the mean width would be 5.8%. The fitted force constants give no imaginary phonon.", "The solution itself came to 2.87 W/(m K), as a mean over directions. That and the figures below may be far off, and count as no values. In our tests, crystals that were too anharmonic mostly came out at 0.4 to 0.9 times their measured conductivities, but CuI at 4 times. The force constants were fitted to the forces in 64 randomly displaced supercells, with Born charges found by perturbation theory with r²SCAN.", "By direction, the solution came to 3.03 W/(m K) along a, 2.57 along b and 3.00 along c.", "The heat capacity is 1.64 MJ/(m³ K). In displacements as large as classical thermal motion's, the cubic forces are 15% of the harmonic ones. The strongest bonds set that figure, which says little of a loosely held atom. Over all the modes, most of which carry little heat, the phonons' widths are on average 16.7% of their frequencies, and would be 5.8% without four-phonon scattering. Four-phonon collisions make 21% of the scattering of those that carry the heat.", "Half of the heat is carried by phonons below 46 cm⁻¹, and nine tenths below 76, in a spectrum that reaches 2134 and whose widest gap runs from 1091 to 1879. Half is carried by free paths of over 22 nm, in modes that hold 2.3% of the heat capacity. Half is carried by phonons that are faster than 1.7 km/s, and half by those that live longer than 12 ps. These medians follow whichever modes still carry the heat, so more scattering can raise them.", "By frequency, 23% of the heat is carried below 30 cm⁻¹, and from there, in steps of 10 cm⁻¹, the shares are 16, 17, 18, 13, 4, 2 and 2%, with 4% above 100. By branch, counted from the lowest at each wavevector, the first 6 carry 20, 18, 26, 10, 12 and 2%, and the other 60 together 11%.", "These are the 8 modes with the largest shares of the heat on this mesh of 350 wavevectors, each with its number of equivalent wavevectors, its frequency, speed and lifetime, and their joint share: branch 3 at q = (0, 0, 1/5), ×2, 26 cm⁻¹, 3.6 km/s, 45 ps, 4.0%; branch 3 at q = (1/7, 0, 0), ×2, 29 cm⁻¹, 3.1 km/s, 30 ps, 2.8%; branch 3 at q = (1/7, 1/5, 0), ×4, 36 cm⁻¹, 3.0 km/s, 19 ps, 2.5%; branch 3 at q = (0, 1/5, 0), ×2, 23 cm⁻¹, 3.1 km/s, 31 ps, 2.2%; branch 5 at q = (1/7, 1/5, 2/5), ×8, 60 cm⁻¹, 2.6 km/s, 13 ps, 1.8%; branch 5 at q = (2/7, 1/5, 1/5), ×8, 62 cm⁻¹, 2.2 km/s, 18 ps, 1.7%; branch 3 at q = (0, 1/5, 1/5), ×4, 36 cm⁻¹, 3.3 km/s, 12 ps, 1.7%; branch 3 at q = (1/7, 1/5, 1/5), ×8, 44 cm⁻¹, 2.9 km/s, 7.7 ps, 1.6%. The modes nearest Γ also stand for the longer waves that the mesh misses, so their shares, and those of the lowest frequencies, depend on the mesh. The four-phonon rates are sampled at random, so the lifetime and share of a mode that is scattered mostly that way can be far off.", "It would be 35% higher without four-phonon scattering, the same with one isotope of each element, and 1% higher by relaxation times. Tunnelling between modes gives 16% of it, or 0.47 W/(m K), which is left out of the shares of the heat above. Our own correction for the longest sound waves, which phono3py's mesh samples poorly, gives 10% of the conductivity. In grains of 100 nm, whose walls scatter every phonon, it is 2.30 W/(m K), or 80% as much. That includes 0.47 W/(m K) of tunnelling, which was calculated again with the walls' scattering added to the modes' widths. Of the heat in those grains, tunnelling aside, half is carried below 50 cm⁻¹ and nine tenths below 81, and the lowest three branches carry 60%. With tunnelling, the conductivity within such a grain is 2.39 W/(m K) along a, 2.09 along b and 2.43 along c. Tunnelling isn't calculated again for the mean values without four-phonon scattering and with one isotope of each element, but is held at 0.47 W/(m K).", "By the fitted force constants, the lowest optical mode at Γ is 57 cm⁻¹, moving the atoms mostly along b, with 100% of its kinetic energy on Ba; and the lowest mode of the waves that double the cell, at q = (0, 0, 1/2), is 34 cm⁻¹, moving the atoms mostly along b, with 53% of its kinetic energy on Re and 45% on Ba. Under 40 cm⁻¹ the fit can be off by tens of cm⁻¹, and can hide a weak instability. A mode can be low because its atoms are heavy, so these shares needn't show which atom is held most loosely.", "At 300 K its phonons are strongly damped. Heat then also shifts their frequencies, which is left out, and can change the value by a third or more. The widths and the four-phonon share may be too high, and the conductivity too low, since the crystal has stiff bonds, with phonons up to 2134 cm⁻¹, and where such bonds swing, as in a molecular ion, this method can overstate four-phonon scattering. Hydrogen's zero-point motion is large, and its effect on the force constants is left out. In our test, r²SCAN gave LiH 1.5 times its measured conductivity, and NaH 3 times a pressed pellet's.", "A separate calculation of its harmonic spectrum, by frozen waves, found no imaginary mode at its own wavevectors."]}, "run_times": {"this_property": ["Drawing of randomly displaced supercells: 3 s on 4 vCPUs (Intel Xeon).", "r²SCAN single point, 68 runs: from 5 s (88 atoms, 2×2×2 k-mesh) to 18 s (110 atoms, 18 k-points) on 16 vCPUs (AMD EPYC), summing to 10 min.", "r²SCAN DFPT permittivity and Born charges with their ground state (22 atoms, 48 k-points, further k-points of its own for the field's response): 8 s on 16 vCPUs (AMD EPYC).", "phono3py and FourPhonon, phonon Boltzmann transport with three-phonon scattering and randomly sampled four-phonon processes, after a fit of force constants to given forces (22 atoms, 350 three-phonon q-points): 3.6 min on 16 vCPUs (AMD EPYC).", "Together these used 3.7 vCPU-hours."]}}